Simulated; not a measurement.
{"formula": "Ag6BiBr12", "space_group": "R-3", "property": "relaxed structure and formation energy", "method": {"name": "r²SCAN+rVV10", "program": "dft", "known_error": "On layered crystals in our tests, it missed measured formation enthalpies by 0.08 eV per atom and volumes by 1.9% on average. Its competing phases and elements may have used any of our builds. Put on one zero, their energies agreed within 0.13 meV per atom in nine of ten, but about one magnetic run in fifty ended in another state."}, "notes": ["DFT took every step of the relaxation. No distortion of lower symmetry was looked for, except any that an order of spins or orbitals brings, so the crystal may be unstable against one.", "The values with spin–orbit coupling rest on a further run, with no atom moved. All the others leave it out. In our tests on four compounds of Pb, formation energies lay 0.12 eV per atom below measured enthalpies on average without the coupling, and 0.03 below with it.", "The hull is built from a list of measured and predicted phases of these elements, in the same method. Most of those were relaxed by a learned potential and then loosely by DFT, which in a few left the potential's cell as it was.", "In our tests the cohesive energies of 22 transition metals missed by 0.4 eV per atom on average, and a compound carries its elements' errors in proportion.", "Without spin–orbit coupling, which lowers free atoms of Tl, Pb, Bi and Po, the cohesive energy is too high.", "The states at the Fermi level are averaged over about 0.1 eV.", "A label such as Br1 counts that element's sites, in the structure's order.", "The formation energy is relative to fcc Ag, rhombohedral Bi and solid Br₂.", "Our list of phases has no other structure of this formula, so none was compared."], "caution": "Some of these results are doubtful; see the notes after them.", "values": {"formation_energy_eV_per_atom": -0.381, "energy_above_hull_meV_per_atom": 83, "cohesive_energy_eV_per_atom": 2.45, "band_gap_eV": 0.0, "states_at_fermi_level_per_eV_per_atom": 0.73, "unenhanced_sommerfeld_coefficient_mJ_per_K2_per_mol_of_atoms": 1.71, "density_g_per_cm3": 4.86, "volume_Å3_per_atom": 32.63, "magnetic_order": "none", "formation_energy_with_spin_orbit_eV_per_atom": -0.359, "band_gap_with_spin_orbit_eV": 0.0, "states_at_fermi_level_with_spin_orbit_per_eV_per_atom": 0.73, "dimensions_of_bonding": 2, "is_polar": false, "nearest_neighbours_Å": {"Ag–Br": 2.65, "Bi–Br": 2.85}, "neighbours": {"Ag": "5 Br at 2.65 to 2.88 Å [AgBr₅ square pyramid]", "Bi": "6 Br at 2.85 Å [BiBr₆ octahedron]", "Br1": "3 Ag (1 at 2.65, 1 at 2.68 and 1 at 2.70 Å)", "Br2": "2 Ag at 2.74 and 2.88 Å and 1 Bi at 2.85 Å"}, "shortest_distances_of_other_pairs_Å": {"Ag–Bi": 3.94, "Ag–Ag": 3.94}, "lowest_mixture_of_other_formulas": [{"formula": "Ag3Br4", "space_group": "C2/m", "share_of_atoms": 0.737, "formation_energy_eV_per_atom": -0.397, "structure_is_by_analogy": true}, {"formula": "BiBr3", "space_group": "C2/m", "share_of_atoms": 0.21, "formation_energy_eV_per_atom": -0.814, "structure_is_from": "the Materials Project"}, {"formula": "Br2", "share_of_atoms": 0.053}], "energy_above_that_mixture_meV_per_atom": 83}, "structure": {"cell": {"a": 10.867, "c": 18.186}, "sites": [["Ag", "18f", 0.0433, 0.2599, 0.6631], ["Bi", "3a", 0, 0, 0], ["Br", "18f", 0.0335, 0.2127, 0.3981], ["Br", "18f", 0.0742, 0.2401, 0.9085]], "relaxed_in": "r²SCAN+rVV10", "before_relaxation": {"source": "a calculated one from the Alexandria database", "space_group": "R-3", "cell": {"a": 11.24, "c": 19.942}, "sites": [["Ag", "18f", 0.0407, 0.264, 0.6632], ["Bi", "3a", 0, 0, 0], ["Br", "18f", 0.03, 0.2058, 0.3847], ["Br", "18f", 0.0859, 0.2393, 0.9163]]}}, "notes_on_the_results": {"notes": ["Through its 5 Br, Ag shares edges with 3 Ag and 1 Bi, and corners with 2 Ag (Ag–Br–Ag 117°). Through its 6 Br, Bi shares edges with 6 Ag.", "The strongest bonds, judged by their lengths, form layers, and the shortest contact between those is Br–Br at 3.40 Å.", "Started from a learned potential's guess instead, DFT relaxes the crystal into another form, which isn't clearly lower.", "No lower state came from starting with parallel or opposed spins.", "By the formula's charges, there are holes on its Ag or its anions, which r²SCAN+rVV10 may spread too far. So the real crystal may have moments or a gap, as most other salts with such holes do in our calculations."]}, "run_times": {"relaxation_and_ground_state": ["The learned potential PET-MAD, first guess at the structure, which DFT may not use (19 atoms): 11 s on 4 vCPUs (AMD EPYC).", "r²SCAN+rVV10 single point, 27 runs: from 8 s (19 atoms, 50 k-points, light settings) to 2.3 min (19 atoms, 50 k-points, spin-polarised, light settings) on 16 vCPUs (Intel Xeon), summing to 17 min.", "r²SCAN+rVV10 relaxation, 7 runs: from 12 s (19 atoms, 3×3×3 k-mesh, 5 steps) to 1.8 min (38 atoms, 81 k-points, spin-polarised, 5 steps) on 16 vCPUs (Intel Xeon), summing to 4.6 min.", "r²SCAN+rVV10 single point with band energies (19 atoms, 80 k-points, bands at 70 k-points): 31 s on 16 vCPUs (Intel Xeon).", "r²SCAN+rVV10 single point with density of states (19 atoms, 50 k-points, 400-point k-mesh for the density of states): 23 s on 16 vCPUs (Intel Xeon).", "r²SCAN+rVV10+SOC single point with density of states (19 atoms, 50 k-points, 400-point k-mesh for the density of states): 89 s on 16 vCPUs (Intel Xeon).", "Together these used 6.3 vCPU-hours."]}}